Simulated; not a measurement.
{"formula": "PbBiO2Cl", "space_group": "Cmcm", "property": "the gap and the moments in a hybrid functional", "method": {"name": "a hybrid functional, starting from the crystal as relaxed in r²SCAN", "program": "dft", "settings": {"hybrid": "r2SCAN0"}, "run_in": "r²SCAN0", "as_run": ["The DFT code calculated the crystal as relaxed in r²SCAN, with no atom moved, in r²SCAN0, which has 25% exact exchange at every range, with the rest of exchange and correlation from r²SCAN."], "in_general": "Bands and any moments are made self-consistent in the hybrid from the ground state's magnetic order, with atoms held and without spin–orbit coupling. The less a crystal screens, the more exact exchange it needs. In our tests against 125 nonmagnetic solids' measured gaps, HSE06 was mostly nearer where PBE0 gave under 5 eV, which averaged 0.5 too wide. PBE0 was nearer above. Beyond 6.5 eV both fell short. The DFT code gives the levels and the moments, and our own scripts find the band edges among them.", "caveats": ["Spin–orbit coupling, which is left out, may narrow this gap. In our tests on 266 insulators with bismuth, pooled over methods from PBE and r²SCAN to hybrids and G₀W₀, it took 0.45 eV off the gap in the median, and up to 1.7."]}, "notes": ["The DFT code calculated the crystal as relaxed in r²SCAN, with no atom moved, in r²SCAN0, which has 25% exact exchange at every range, with the rest of exchange and correlation from r²SCAN."], "structure": {"cell": {"a": 5.649, "b": 12.501, "c": 5.592}, "sites": [["Pb", "4c", 0, 0.1064, 0.25], ["Bi", "4c", 0, 0.4118, 0.25], ["O", "8e", 0.2634, 0, 0], ["Cl", "4c", 0, 0.7549, 0.25]], "relaxed_in": "r²SCAN", "starting_structure": "a measured one from the Crystallography Open Database"}, "values": {"band_gap_by_r²SCAN0_in_eV": 4.08}, "notes_on_the_results": {"notes": ["Band gap (r²SCAN0): 4.08 eV, indirect, from a point near k = (0.11, 0, 0.13) to Γ. At their nearest, the two edges' k-points lie 0.19 Å⁻¹ apart. The least direct gap is 4.09 eV, at Γ. Spin–orbit coupling, which is left out, may narrow this gap. In our tests on 266 insulators with bismuth, pooled over methods from PBE and r²SCAN to hybrids and G₀W₀, it took 0.45 eV off the gap in the median, and up to 1.7. r²SCAN's own gap is 2.57 eV, from a point near k = (0.58, 0, 0.42) to Γ, and its least direct gap is 2.58 eV. Here k is in the reciprocal axes of the conventional cell."]}, "run_times": {"this_calculation": ["r²SCAN0 single point with band energies (10 atoms, 48 k-points, bands at 5 k-points): 40 s on 16 vCPUs (Intel Xeon)."]}}